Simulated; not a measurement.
{"formula": "Co3Ge2", "space_group": "Cmcm", "property": "plasma frequency and Fermi velocity", "method": {"name": "r²SCAN", "program": "The DFT code and BoltzTraP2 26.3.1", "known_error": "In our tests on 28 metals, its plasma frequencies missed the measured ones by 13% in the median and were mostly too high, most of all in the magnets Fe and FeSn, at 1.7 and 2.6 times the measured."}, "notes": ["BoltzTraP2 interpolated the bands from 740 irreducible k-points. The sums over the Fermi surface are at 300 K, without spin–orbit coupling. The plasma frequency is Drude's, unscreened. All electrons are taken to have one mean free path λ, which isn't calculated. Correlations that make electrons heavier are left out.", "These are the figures of the magnetic order that is given, and can change much with that order.", "The remaining notes are on the crystal's structure and ground state.", "r²SCAN puts the magnetic metals Cr, Fe and Co too low in energy beside many of their compounds, so one that has been made can seem unstable, most of all where that element is among its competing phases.", "r²SCAN can give a metal moments that are too large, or that the real one lacks, and can choose the wrong order."], "caution": "The crystal's structure or ground state is in some doubt; see the notes after the results.", "structure": {"cell": {"a": 2.916, "b": 11.761, "c": 7.291}, "sites": [["Co", "4c", 0, 0.471, 0.25], ["Co", "8f", 0, 0.3382, 0.5588], ["Ge", "4a", 0, 0, 0], ["Ge", "4c", 0, 0.2701, 0.25]], "relaxed_in": "r²SCAN", "starting_structure": "a calculated one from the Alexandria database"}, "values": {"plasma_frequency_eV": 2.71, "rms_fermi_velocity_1e5_m_per_s": 2.69, "resistivity_times_mean_free_path_1e-16_ohm_m2": 19.7, "lowest_plasma_frequency_eV": 2.03, "highest_plasma_frequency_eV": 3.04, "resistivity_times_mean_free_path_along_best_axis_1e-16_ohm_m2": 15.8, "resistivity_times_mean_free_path_along_worst_axis_1e-16_ohm_m2": 31.5, "spin_polarisation_of_current_percent": 44}, "ground_state": {"method": "r²SCAN", "program": "dft", "energy_above_hull_meV_per_atom": 142, "magnetic_order": "ferrimagnetic"}, "notes_on_the_results": {"notes": ["The plasma frequency is 3.04 eV along a, 2.94 along c and 2.03 along b, with a root mean square of 2.71.", "The resistivity times λ is 15.8 × 10⁻¹⁶ Ω m² along a, 17.4 along c and 31.5 along b, with a harmonic mean of 19.7.", "The mean plasma frequency is 2.30 eV for the majority spin and 1.43 eV for the minority spin, which add in squares. In these sums the two spins have 0.29 and 0.19 states per eV and atom, with root-mean-square velocities of 2.96 and 2.24 × 10⁵ m/s. With one relaxation time, the current's spin polarisation is 44%, in favour of the majority spin.", "The remaining notes are on the crystal's structure and ground state.", "Another structure of this formula, one from OQMD in space group R-3m, lies 83 meV per atom below the crystal."]}, "run_times": {"this_property": ["r²SCAN single point with band energies, 6 runs (10 atoms, 900 k-points, spin-polarised): from 17 s (bands at 133 k-points) to 87 s (bands at 320 k-points) on 16 vCPUs, summing to 4.0 min.", "BoltzTraP2, band interpolation and Boltzmann transport, 3 runs (10 atoms): from 8 s (13 bands, 133 irreducible k-points) to 14 s (15 bands, 740 irreducible k-points) on 4 vCPUs (AMD EPYC), summing to 31 s.", "Together these used 66 vCPU-minutes."]}}